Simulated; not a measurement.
{"formula": "Na3ScPu2S6", "space_group": "C2/m", "property": "magnetic ground state among collinear orders", "method": {"name": "r²SCAN", "program": "dft", "known_error": "On compounds of Ce, Yb and the actinides in our tests, it told rightly whether a magnet has a net moment or is an antiferromagnet in 29 of 41, and gave moments to 30 of 43 that have no magnetic order."}, "notes": ["The moments are spins alone, and a site's is that within a sphere whose radius is about 0.4 of its atom's shortest bond.", "A label such as S1 counts that element's sites, in the structure's order.", "The values with spin–orbit coupling rest on a further run, with no atom moved and the spins started along c. All the others leave it out. A small change in an actinide's spin doesn't show that the coupling matters little.", "A partly filled 5f shell has several states in r²SCAN, and a calculation can end in one that is up to 0.1 eV per atom above the lowest, with another gap and another ranking of the magnetic orders.", "The moments on plutonium are the spins alone, without the orbital moment, which opposes the spin and is usually as large or larger. The real moments on plutonium, and their order, may be quite different, or they may vanish. With five 5f electrons plutonium's real moment is about 1 μB at most, and with six it is zero, so a larger spin here doesn't mean a larger real moment.", "r²SCAN puts the filled 5f levels of plutonium too high and the empty ones too low, so the real gap may be much wider than r²SCAN's.", "With spin–orbit coupling a gap in r²SCAN is usually too narrow, so it needn't be nearer the real one than the gap without."], "caution": "Some of these results are doubtful; see the notes after them.", "values": {"magnetic_order": "antiferromagnetic", "kind_of_order_is_decided_in_this_method": true, "net_moment_μB_per_formula_unit": 0.0, "site_moments_μB": {"Pu": [4.71, -4.71], "S1": [0.04, -0.04], "S2": [0.04, -0.04, 0.0]}, "with_spin_orbit": {"sizes_of_spin_moments_μB": {"Pu": 4.52}}, "without_it_on_the_same_k_points": {"sizes_of_spin_moments_μB": {"Pu": 4.71}}}, "structure": {"cell": {"a": 6.904, "b": 11.96, "c": 6.972, "beta": 109.33}, "sites": [["Na", "2a", 0, 0, 0], ["Na", "4g", 0, 0.3335, 0], ["Sc", "2d", 0, 0.5, 0.5], ["Pu", "4h", 0, 0.1667, 0.5], ["S", "4i", 0.2594, 0, 0.7241], ["S", "8j", 0.2339, 0.342, 0.7266]], "relaxed_in": "r²SCAN", "starting_structure": "a calculated one from the Alexandria database"}, "ground_state": {"method": "r²SCAN", "program": "dft", "energy_above_hull_meV_per_atom": 12}, "notes_on_the_results": {"notes": ["By their coarse meshes of k-points, the list's energies can be several meV off.", "Spins are opposed in 1/3 of the Pu–Pu pairs at 3.99 Å.", "This is the lowest state found from 13 collinear starts. The list's distances and energies, per Pu, are from rougher runs with fewer k-points, on the structure relaxed from parallel spins. With the two compared states relaxed and with the full k-points, this state lies 4.4 meV per Pu below parallel spins. The list leaves out further states, from +6.1 up.", "In its magnetic order, a distortion shifts atoms by up to 0.01 Å, which is averaged out in the structure that is given.", "The ground state's band edges weren't searched for again with spin–orbit coupling, so its gap with that may be too wide."]}}